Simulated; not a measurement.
{"formula": "Zr2AtCl5", "space_group": "Amm2", "property": "electric field gradients and quadrupole couplings", "method": {"name": "r²SCAN+rVV10", "program": "dft", "known_error": "In our tests on 74 crystals, 83 quadrupole couplings of various elements lay typically 10% from the measured ones, and within 25% four times in five, though small ones can be far off."}, "notes": ["The gradients are for atoms at rest. Vzz is the tensor's principal value of largest size. A coupling is the size of eQVzz/h, for the isotope's tabulated quadrupole moment Q (Stone, IAEA, INDC(NDS)-0833, 2021). A site's number counts its element's sites in the structure's order.", "Spin–orbit coupling is left out, which can move the gradients at and beside At. In our tests it moved some heavy elements' by next to nothing, and Bi's in Bi₂Se₃ by over half.", "We haven't compared a gradient at At with measurement, so the known error doesn't cover it.", "The remaining notes are on the crystal's structure and ground state.", "Nearly all the compounds of At from which the hull is built are copies of like elements' compounds, so a missing competing phase is likelier than usual.", "Spin–orbit coupling, left out unless a result names it, is strong in At. In our r²SCAN tests it raised four astatides' formation energies by 0.2 eV per At atom, lowered KAtF₄'s by as much, and narrowed the astatides' gaps by up to 0.9 eV."], "caution": "Some of these results are doubtful; see the notes after them.", "values": {"sites": {"Zr": {"Vzz_1e21_V_per_m2": -13.0, "asymmetry": 0.25, "isotope": "91Zr", "quadrupole_coupling_size_MHz": 55.3, "highest_NQR_line_MHz": 16.4}, "At": {"Vzz_1e21_V_per_m2": 44.2, "asymmetry": 0.87}, "Cl1": {"Vzz_1e21_V_per_m2": -4.64, "asymmetry": 0.41, "Vzz_axis": "along b", "isotope": "35Cl", "quadrupole_coupling_size_MHz": 9.17, "highest_NQR_line_MHz": 4.71}, "Cl2": {"Vzz_1e21_V_per_m2": -4.4, "asymmetry": 0.2, "Vzz_axis": "at 88° to its shortest bond (to Zr)", "isotope": "35Cl", "quadrupole_coupling_size_MHz": 8.69, "highest_NQR_line_MHz": 4.38}, "Cl3": {"Vzz_1e21_V_per_m2": -3.69, "asymmetry": 0.38, "Vzz_axis": "at 87° to its shortest bond (to Zr)", "isotope": "35Cl", "quadrupole_coupling_size_MHz": 7.3, "highest_NQR_line_MHz": 3.74}}}, "structure": {"cell": {"a": 6.124, "b": 11.11, "c": 7.008}, "sites": [["Zr", "4c", 0.2613, 0, 0], ["At", "2a", 0, 0, 0.3601], ["Cl", "2b", 0.5, 0, 0.7016], ["Cl", "4d", 0, 0.1543, 0.8505], ["Cl", "4e", 0.5, 0.167, 0.1298]], "relaxed_in": "r²SCAN+rVV10", "starting_structure": "a guess, made by putting other elements into another crystal's structure, with its cell estimated from like compounds, by learned potentials and a fit to DFT's volumes"}, "ground_state": {"method": "r²SCAN+rVV10", "program": "dft", "energy_above_hull_meV_per_atom": 18, "magnetic_order": "none"}, "notes_on_the_results": {"notes": ["By Löwdin's projections, Cl1's p orbital along the axis of Vzz holds 1.85 electrons, and the two across it 1.77 each on average; Cl2's p orbital along the axis of Vzz holds 1.86 electrons, and the two across it 1.78 each on average; Cl3's p orbital along the axis of Vzz holds 1.84 electrons, and the two across it 1.76 each on average. These counts move charge from anions to cations, so they compare only between sites with like neighbours, and to about 0.03 electron. In our tests an imbalance of under 0.2 electron followed the gradient poorly.", "Where the asymmetry is near 1, Vzz's sign and axis say little.", "The remaining notes are on the crystal's structure and ground state.", "In r²SCAN+rVV10, a gap as narrow as this crystal's is often half the real one, or less."]}, "run_times": {"this_property": ["r²SCAN+rVV10 single point with electric field gradients (8 atoms, 180 k-points): 15 s on 4 vCPUs (AMD EPYC).", "r²SCAN+rVV10 single point (8 atoms, 180 k-points): 17 s on 4 vCPUs (AMD EPYC).", "Together these used 2.1 vCPU-minutes."]}}